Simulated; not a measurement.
{"formula": "AgMnO4", "space_group": "P2_1/c", "property": "electric field gradients and quadrupole couplings", "method": {"name": "r²SCAN", "program": "dft", "known_error": "In our tests on 74 crystals, 83 quadrupole couplings of various elements lay typically 10% from the measured ones, and within 25% four times in five, though small ones can be far off."}, "notes": ["The gradients are for atoms at rest. Vzz is the tensor's principal value of largest size. A coupling is the size of eQVzz/h, for the isotope's tabulated quadrupole moment Q (Stone, IAEA, INDC(NDS)-0833, 2021). A site's number counts its element's sites in the structure's order.", "The remaining notes are on the crystal's structure and ground state.", "r²SCAN puts Cu's and Ag's filled d levels too high, so such a compound's gap is typically 0.8 to 1.5 eV too narrow, and can close."], "caution": "Some of these results are doubtful; see the notes after them.", "values": {"sites": {"Ag": {"Vzz_1e21_V_per_m2": 2.44, "asymmetry": 0.37}, "Mn": {"Vzz_1e21_V_per_m2": 0.51, "asymmetry": 0.78, "Vzz_axis": "at 83° to its shortest bond (to O)", "isotope": "55Mn", "quadrupole_coupling_size_MHz": 4.08, "highest_NQR_line_MHz": 1.12}, "O1": {"Vzz_1e21_V_per_m2": -5.54, "asymmetry": 1.0, "isotope": "17O", "quadrupole_coupling_size_MHz": 3.43, "highest_NQR_line_MHz": 0.907}, "O2": {"Vzz_1e21_V_per_m2": 5.28, "asymmetry": 0.34, "isotope": "17O", "quadrupole_coupling_size_MHz": 3.27, "highest_NQR_line_MHz": 0.96}, "O3": {"Vzz_1e21_V_per_m2": 4.93, "asymmetry": 0.85, "isotope": "17O", "quadrupole_coupling_size_MHz": 3.05, "highest_NQR_line_MHz": 0.827}, "O4": {"Vzz_1e21_V_per_m2": 5.37, "asymmetry": 0.57, "isotope": "17O", "quadrupole_coupling_size_MHz": 3.32, "highest_NQR_line_MHz": 0.943}}}, "structure": {"cell": {"a": 5.568, "b": 8.269, "c": 8.687, "beta": 126.11}, "sites": [["Ag", "4e", 0.0986, 0.0395, 0.343], ["Mn", "4e", 0.3915, 0.6884, 0.6532], ["O", "4e", 0.1973, 0.646, 0.0892], ["O", "4e", 0.23, 0.5612, 0.4826], ["O", "4e", 0.2818, 0.2264, 0.788], ["O", "4e", 0.4212, 0.6152, 0.8369]], "relaxed_in": "r²SCAN", "starting_structure": "a measured one from the Crystallography Open Database"}, "ground_state": {"method": "r²SCAN", "program": "dft", "energy_above_hull_meV_per_atom": 75, "magnetic_order": "none"}, "notes_on_the_results": {"notes": ["By Löwdin's projections, Mn's d orbitals hold 5.16 electrons, and dxy + dx²−y² − (dxz + dyz)/2 − dz² is 0.00, with z along the axis of Vzz. These counts move charge from anions to cations, so they compare only between sites with like neighbours, and to about 0.03 electron. A positive imbalance makes Vzz more positive, but uneven p orbitals, which aren't counted, often outweigh it.", "Where the asymmetry is near 1, Vzz's sign and axis say little."]}, "run_times": {"this_property": ["r²SCAN single point with electric field gradients (24 atoms, 120 k-points): 15 s on 16 vCPUs (AMD EPYC).", "r²SCAN single point (24 atoms, 120 k-points): 17 s on 16 vCPUs (AMD EPYC).", "Together these used 8.5 vCPU-minutes."]}}